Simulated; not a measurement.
{"formula": "LaYIr2B2N2", "space_group": "P4mm", "property": "Mössbauer parameters", "of": {"nucleus": "193Ir"}, "method": {"name": "r²SCAN", "program": "dft", "known_error": "These runs use's own PAW data, which differ from the ground state's."}, "notes": ["Spin–orbit coupling is left out, which can move the gradients at and beside Ir. In our tests it moved some heavy elements' by next to nothing, and Bi's in Bi₂Se₃ by over half."], "values": {"sites": {"Ir": {"isomer_shift_mm_per_s": 0.75, "quadrupole_splitting_mm_per_s": 7.65, "Vzz_1e21_V_per_m2": 49.5, "asymmetry": 0.08, "Vzz_axis": "along c"}}}, "structure": {"cell": {"a": 3.802, "c": 7.522}, "sites": [["La", "1a", 0, 0, 0], ["Y", "1b", 0.5, 0.5, 0.3318], ["Ir", "2c", 0.5, 0, 0.6631], ["B", "1a", 0, 0, 0.5187], ["B", "1b", 0.5, 0.5, 0.8177], ["N", "1a", 0, 0, 0.3206], ["N", "1b", 0.5, 0.5, 0.019]], "relaxed_in": "r²SCAN", "starting_structure": "a calculated one from the Open Quantum Materials Database"}, "ground_state": {"method": "r²SCAN", "program": "dft", "energy_above_hull_meV_per_atom": 20, "magnetic_order": "none"}, "notes_on_the_results": {"notes": ["The parameters are for atoms at rest. Velocities are for the γ ray of 73 keV. The splitting has the sign of eQVzz, for the ground level's tabulated quadrupole moment Q of +751 mb (Stone, IAEA, INDC(NDS)-0833, 2021).", "By Löwdin's projections in the DFT code, Ir's d orbitals hold 7.90 electrons, and dxy + dx²−y² − (dxz + dyz)/2 − dz² is −0.22, with z along the axis of Vzz. These counts move charge from anions to cations, so they compare only between sites with like neighbours, and to about 0.03 electron. A positive imbalance makes Vzz more positive, but uneven p orbitals, which aren't counted, often outweigh it.", "The isomer shift is against Ir metal, from the density at the nucleus by a straight line that is fitted to the measured shifts of 7 sites. So few sites make the known error itself unsure, and five of them are complex ions, which we calculated in salts of our own choice."]}, "run_times": {"this_property": ["r²SCAN single point with electric field gradients (8 atoms, 3,584 k-points): 92 s on 4 vCPUs (Intel Xeon).", "r²SCAN single point with electric field gradients on a coarser k-mesh as a check (8 atoms, 1,690 k-points): 24 s on 4 vCPUs (Intel Xeon).", "r²SCAN single point (8 atoms, 810 k-points): 21 s on 4 vCPUs (AMD EPYC).", "Together these used 9.1 vCPU-minutes."]}}